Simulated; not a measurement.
{"formula": "Bi2GeS4", "space_group": "R-3m", "property": "Seebeck coefficient against doping and temperature", "of": {"carriers": "electrons"}, "method": {"name": "Boltzmann equation at a constant relaxation time, on HSE06's bands with spin–orbit coupling, as our own script fitted them to its levels and r²SCAN's", "program": "The DFT code and BoltzTraP2 26.3.1", "known_error": "In our tests on 16 doped crystals with gaps under 1 eV in r²SCAN, it missed 66 measured coefficients by 20 μV/K in the median, and nine in ten by under 70. Our checks add no k-points between the lines that a note describes, so a value can occasionally be off by several times what they show, above all where many bands cross near an edge, as in a supercell."}, "notes": ["Each mass is that of one parabolic band with as many electrons and the same conductivity or Seebeck coefficient. Those are of the electrons alone, and count the undoped crystal's own among them.", "The values without an axis are for grains of all orientations side by side.", "While one sign of carrier conducts, the coefficient depends on how the relaxation time changes with energy, and not on its length. The second set of values has scattering in proportion to the density of states, which in doped crystals missed measurements by more, nearly always falling short, and sometimes had the wrong sign.", "Doping only moves the Fermi level in the static crystal's bands, which is crude at 10²¹ per cm³. Phonon drag and polarons are left out, and whether the crystal can be so doped or so heated isn't calculated.", "The remaining notes are on the crystal's structure and ground state.", "The ground state's two gaps alone don't show whether spin–orbit coupling has inverted the bands.", "Without spin–orbit coupling, the gap in r²SCAN+rVV10 of a compound of Pb, Bi or Po can be far wider than the real one, as it is in PbTe and Bi₂Te₃.", "With spin–orbit coupling a gap in r²SCAN+rVV10 is usually too narrow, unless the bands are inverted, so it needn't be nearer the real one than the gap without."], "caution": "Some of these results are doubtful; see the notes after them.", "values": {"net_doping_per_cm3": [1e+18, 1e+19, 1e+20, 1e+21], "seebeck_coefficient_microvolt_per_K": {"300 K": [-358, -176, -54, null], "600 K": [-456, -267, -107, null], "900 K": [-188, -313, -152, null]}, "seebeck_coefficient_with_scattering_by_density_of_states_microvolt_per_K": {"300 K": [-294, -114, -14, null], "600 K": [-387, -196, -51, null], "900 K": [-372, -252, -90, null]}, "seebeck_coefficient_by_axis_microvolt_per_K": {"a": {"300 K": [-361, -179, -56, null], "600 K": [-461, -270, -109, null], "900 K": [-268, -320, -154, null]}, "c": {"300 K": [-330, -141, 31, null], "600 K": [-379, -200, -18, null], "900 K": [423, -163, -96, null]}}, "conductivity_over_relaxation_time_1e18_per_ohm_m_s": {"300 K": [0.09, 0.84, 5.5, null], "600 K": [0.069, 0.66, 5.0, null], "900 K": [0.13, 0.56, 4.5, null]}, "conductivity_over_relaxation_time_by_axis_1e18_per_ohm_m_s": {"a": {"300 K": [0.12, 1.2, 8.0, null], "600 K": [0.098, 0.94, 7.2, null], "900 K": [0.18, 0.8, 6.6, null]}, "c": {"300 K": [0.023, 0.19, 0.45, null], "600 K": [0.012, 0.11, 0.4, null], "900 K": [0.047, 0.073, 0.34, null]}}, "undoped_seebeck_coefficient_microvolt_per_K": {"600 K": -62, "900 K": -24}, "undoped_seebeck_coefficient_with_scattering_by_density_of_states_microvolt_per_K": {"600 K": -568, "900 K": -380}, "undoped_seebeck_coefficient_by_axis_microvolt_per_K": {"a": {"600 K": -228, "900 K": -138}, "c": {"600 K": 636, "900 K": 536}}, "undoped_conductivity_over_relaxation_time_1e18_per_ohm_m_s": {"600 K": 0.006, "900 K": 0.12}, "undoped_conductivity_over_relaxation_time_by_axis_1e18_per_ohm_m_s": {"a": {"600 K": 0.0072, "900 K": 0.14}, "c": {"600 K": 0.0034, "900 K": 0.059}}, "undoped_carriers_of_each_sign_per_cm3": {"600 K": 5.2e+16, "900 K": 1.3e+18}, "fermi_level_above_the_conduction_band_bottom_eV": {"300 K": [-0.04, 0.03, 0.17, null], "600 K": [-0.15, -0.02, 0.15, null], "900 K": [-0.24, -0.1, 0.12, null]}, "conductivity_mass_in_electron_masses": {"300 K": [0.31, 0.33, 0.51, null], "600 K": [0.41, 0.43, 0.57, null], "900 K": [0.51, 0.52, 0.63, null]}, "seebeck_mass_in_electron_masses": {"300 K": [0.35, 0.36, 0.39, null], "600 K": [0.38, 0.39, 0.42, null], "900 K": [0.42, 0.42, 0.45, null]}, "highest_power_factor_over_relaxation_time_1e10_W_per_m_K2_s": {"300 K": 2.7, "600 K": 6.3, "900 K": 15}, "doping_at_that_power_factor_per_cm3": {"300 K": 2e+19, "600 K": 4e+19, "900 K": 8e+20}, "seebeck_coefficient_at_that_power_factor_microvolt_per_K": {"300 K": -140, "600 K": -158, "900 K": -80}, "with_a_coefficient_of_at_least_100_microvolt_per_K": {"highest_power_factor_over_relaxation_time_1e10_W_per_m_K2_s": {"900 K": 10}, "doping_at_that_power_factor_per_cm3": {"900 K": 1e+20}, "seebeck_coefficient_at_that_power_factor_microvolt_per_K": {"900 K": -150}}, "gap_of_these_bands_eV": 0.73}, "structure": {"cell": {"a": 3.959, "c": 37.547}, "sites": [["Bi", "6c", 0, 0, 0.4238], ["Ge", "3a", 0, 0, 0], ["S", "6c", 0, 0, 0.1294], ["S", "6c", 0, 0, 0.2936]], "relaxed_in": "r²SCAN+rVV10", "starting_structure": "a calculated one, made by putting other elements into a structure from the Materials Project or the Crystallography Open Database and relaxing it with the learned potential PET-OMat"}, "ground_state": {"method": "r²SCAN+rVV10", "program": "dft", "energy_above_hull_meV_per_atom": 68, "magnetic_order": "none"}, "notes_on_the_results": {"notes": ["The bands are r²SCAN's, corrected by a fit to HSE06's own levels at 40 k-points. Near the edges the fit misses a point that is left out of it by about 3 meV, on average.", "The bands have a gap of 0.73 eV, against a gap of 0.50 eV in r²SCAN with spin–orbit coupling.", "The sums count the calculated bands' states within 1.2 eV of the band edges, with BoltzTraP2's limit on the Fermi function's argument (fd._FD_XMAX) set to 60. For the second set, our script finds the mean squared velocity at each energy in bins of 0.005 meV, on up to eight randomly shifted k-meshes.", "BoltzTraP2 interpolated the bands from 3,117 k-points that symmetry leaves distinct, and misses further points near the edges by about 1 meV. The crystal's lattice planes lie up to 12.5 Å apart, so each k-point near a band edge was put on a line of 16 across the zone, at right angles to those planes. As a check, the sums were repeated with lines of half as many, and with a Fourier series that is smoother from one line to the next, each time with other random shifts. That changes the given tables of Seebeck coefficients and conductivities by 1% or less, with a coefficient's size taken as at least 86 μV/K and at most 500.", "The undoped crystal's own electrons and holes change the coefficient by 10 μV/K or more up to 10¹⁹ per cm³ at 900 K, and the second set's often at heavier doping and lower temperature too. Those values hang on the gap, and on giving electrons and holes the same relaxation time.", "The undoped values hang on the gap, and the coefficient above all on the assumption that electrons and holes have the same relaxation time. At 600 K they hold only for a perfect crystal, since a real one's defects can outnumber so few carriers. At 300 K so few carriers cross the gap that they aren't given.", "A null Seebeck coefficient at one doping is where the Fermi level would lie over 0.5 eV beyond the gap, which wasn't calculated.", "The highest power factor is sought among the dopings of 10¹⁷ to 10²¹ per cm³ that give the coefficient the carriers' own sign, and leave the Fermi level within 0.5 eV of the gap. At 900 K it is still rising at one of those limits. At 900 K its coefficient is under 100 μV/K in size, so the carriers' own conduction of heat would leave a poor thermoelectric.", "The remaining notes are on the crystal's structure and ground state.", "Another structure of this formula, one built by analogy with a form of PbBi₂S₄, in space group Pnma, lies 9 meV per atom below the crystal."]}, "run_times": {"this_property": ["r²SCAN single point, 2 runs (7 atoms): 4 s (256 k-points) and 6 s (64 k-points) on 4 vCPUs.", "r²SCAN single point with band energies, 3 runs (7 atoms, 64 k-points): from 4 s (bands at 11 k-points) to 10 s (bands at 14 k-points) on 4 vCPUs (Intel Xeon), summing to 24 s.", "r²SCAN+SOC single point with band energies, 19 runs (7 atoms, 64 k-points): from 7 s (bands at 30 k-points) to 31 s (bands at 181 k-points) on 16 vCPUs, summing to 7.5 min.", "r²SCAN+SOC single point with band energies, 2 runs (7 atoms, 64 k-points): 6 s (bands at 8 k-points) and 6 s (bands at 7 k-points) on 4 vCPUs (Intel Xeon 6975P-C).", "Gaussian-process model of a hybrid's correction to the bands, 3 runs: 1 s each on 4 vCPUs (Intel Xeon), summing to 3 s.", "HSE06+SOC single point with band energies, 2 runs (7 atoms, 49 k-points, light settings): 64 s (bands at 18 k-points) and 68 s (bands at 14 k-points) on 16 vCPUs (AMD EPYC).", "BoltzTraP2, band interpolation and Boltzmann transport, 3 runs (7 atoms, 5 bands): from 15 s (1,569 irreducible k-points) to 61 s (3,117 irreducible k-points) on 4 vCPUs (AMD EPYC), summing to 2.0 min.", "Together these used 2.8 vCPU-hours."]}}